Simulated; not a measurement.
{"formula": "TiNb5C4", "space_group": "C2/m", "property": "electric field gradients and quadrupole couplings", "method": {"name": "r²SCAN", "program": "dft", "known_error": "In our tests on 74 crystals, 83 quadrupole couplings of various elements lay typically 10% from the measured ones, and within 25% four times in five, though small ones can be far off."}, "notes": ["The gradients are for atoms at rest. Vzz is the tensor's principal value of largest size. A coupling is the size of eQVzz/h, for the isotope's tabulated quadrupole moment Q (Stone, IAEA, INDC(NDS)-0833, 2021). A site's number counts its element's sites in the structure's order."], "caution": "Some of these results are doubtful; see the notes after them.", "structure": {"cell": {"a": 13.643, "b": 3.117, "c": 6.23, "beta": 103.93}, "sites": [["Ti", "2a", 0, 0, 0], ["Nb", "2c", 0, 0, 0.5], ["Nb", "4i", 0.3346, 0, 0.6752], ["Nb", "4i", 0.3356, 0, 0.1557], ["C", "4i", 0.1654, 0, 0.0855], ["C", "4i", 0.497, 0, 0.7507]], "relaxed_in": "r²SCAN", "starting_structure": "a calculated one from the Alexandria database"}, "values": {"sites": {"Ti": {"Vzz_1e21_V_per_m2": 0.45, "asymmetry": 0.52, "isotope": "49Ti", "quadrupole_coupling_size_MHz": 2.68, "highest_NQR_line_MHz": 0.557}, "Nb1": {"Vzz_1e21_V_per_m2": 8.15, "asymmetry": 0.04, "Vzz_axis": "at 90° to its shortest bond (to C)", "isotope": "93Nb", "quadrupole_coupling_size_MHz": 63.0, "highest_NQR_line_MHz": 10.5}, "Nb2": {"Vzz_1e21_V_per_m2": 2.72, "asymmetry": 0.56, "Vzz_axis": "at 26° to its shortest bond (to C)", "isotope": "93Nb", "quadrupole_coupling_size_MHz": 21.0, "highest_NQR_line_MHz": 3.41}, "Nb3": {"Vzz_1e21_V_per_m2": -3.07, "asymmetry": 0.33, "Vzz_axis": "towards a neighbouring C", "isotope": "93Nb", "quadrupole_coupling_size_MHz": 23.8, "highest_NQR_line_MHz": 3.93}, "C1": {"Vzz_1e21_V_per_m2": 0.81, "asymmetry": 0.18}, "C2": {"Vzz_1e21_V_per_m2": -0.39, "asymmetry": 0.78}}}, "ground_state": {"method": "r²SCAN", "program": "dft", "energy_above_hull_meV_per_atom": 46, "magnetic_order": "none"}, "notes_on_the_results": {"notes": ["By Löwdin's projections, Nb1's d orbitals hold 4.08 electrons, and dxy + dx²−y² − (dxz + dyz)/2 − dz² is −0.34, with z along the axis of Vzz; Nb2's d orbitals hold 4.05 electrons, and dxy + dx²−y² − (dxz + dyz)/2 − dz² is +0.07, with z along the axis of Vzz; Nb3's d orbitals hold 4.05 electrons, and dxy + dx²−y² − (dxz + dyz)/2 − dz² is +0.08, with z along the axis of Vzz. These counts move charge from anions to cations, so they compare only between sites with like neighbours, and to about 0.03 electron. A positive imbalance makes Vzz more positive, but uneven p orbitals, which aren't counted, often outweigh it.", "At Ti, C1 and C2, a coarser mesh of k-points may change the gradient by up to a quarter, or by 0.04 × 10²¹ V/m² where it is small."]}, "run_times": {"this_property": ["r²SCAN single point with electric field gradients, 2 runs (10 atoms): 16 s (1,440 k-points) and 30 s (3,159 k-points) on 16 vCPUs (AMD EPYC).", "r²SCAN single point (10 atoms, 756 k-points): 13 s on 16 vCPUs (AMD EPYC).", "Together these used 16 vCPU-minutes."]}}